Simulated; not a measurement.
{"formula": "SbO(AsO4)", "space_group": "P2_12_12_1", "property": "point defect", "of": {"defect": "interstitial O"}, "method": {"name": "r²SCAN supercell at one k-point, searched from several starting structures in PBEsol, corrected for its size, and set against HSE06's band edges", "program": "VASP 6.6.1, with our DFT code for the band edges and the permittivity, and pydefect 0.10.1 for the correction", "known_error": "This sort of defect wasn't checked systematically, but donors' levels deeper than 0.1 eV were 0.4 eV from measured ones on average, and anion vacancies' 0.6 eV; formation energies were 0.5 eV off for Schottky and Frenkel pairs, nearly all in halides, and a like calculation of neutral oxygen vacancies was 0.8 eV off."}, "notes": ["Charges from +2 to −2 were calculated, in a supercell of 56 atoms whose images lie 9.8 Å apart. There, at one mean-value k-point, away from Γ, VASP relaxed 17 defect structures with PBEsol, and then, with r²SCAN, the best at each charge that the defect held. A relaxation stops, often at its first step in the second functional, once it is predicted to gain under 4 meV more in the first or 8 meV in the second, and that gain is counted. One that runs out of steps may have up to 50 meV left. The size correction (after Kumagai and Oba) uses a static permittivity of 6.5 to 8.4 by axis.", "The remaining notes are on the crystal's structure and ground state.", "The gap in r²SCAN is typically 20 to 30% too narrow, by our tests."], "caution": "The crystal's structure or ground state is in some doubt; see the notes after the results.", "values": {"host_band_gap_eV": 3.97, "stable_charges": [2, 0, -2], "further_charges_may_be_stable": true, "transition_levels": [{"charges": "+2/0", "above_valence_band_eV": 1.88, "below_conduction_band_eV": 2.09}, {"charges": "0/-2", "above_valence_band_eV": 3.34, "below_conduction_band_eV": 0.63}], "formation_energy_with_fermi_level_at_valence_band_top_eV": {"+2": -0.41, "+1": 1.79, "0": 3.36, "-1": 6.73, "-2": 10.04}, "formation_energy_with_fermi_level_in_mid_gap_eV": 3.36, "growth_for_these_energies": {"favours_the_defect": "most", "chemical_potentials_from_elements_at_0_K_eV": {"O": -1.1}, "in_equilibrium_with": ["O₂ gas at 1000 K and 1 bar"]}, "opposite_growth": {"chemical_potentials_from_elements_at_0_K_eV": {"O": -1.38}, "in_equilibrium_with": ["solid As₂O₃ from the Materials Project", "solid SbO₂ from the Materials Project"], "adds_to_formation_energy_eV": 0.27}, "unpaired_electrons": {"+2": 2, "0": 0, "-2": 0}, "capture_of_a_carrier": {"charge_before": 1, "captures": "hole", "zero_phonon_line_eV": 2.19, "relaxation_energy_eV": 1.36, "mean_phonon_energy_meV": 80, "huang_rhys_factor": 16.9, "classical_barrier_to_nonradiative_capture_eV": 0.13, "emission_peak_if_radiative_eV": 0.83, "emission_width_at_300_K_eV": 0.81}}, "structure": {"cell": {"a": 4.923, "b": 8.789, "c": 9.215}, "sites": [["Sb", "4a", 0.1171, 0.152, 0.3972], ["As", "4a", 0.1069, 0.5291, 0.7879], ["O", "4a", 0.0503, 0.5011, 0.9675], ["O", "4a", 0.0797, 0.8243, 0.0283], ["O", "4a", 0.1778, 0.6123, 0.2454], ["O", "4a", 0.1869, 0.0201, 0.8061], ["O", "4a", 0.2226, 0.706, 0.7494]], "relaxed_in": "r²SCAN", "starting_structure": "a calculated one from the Materials Project"}, "ground_state": {"method": "r²SCAN", "program": "our DFT code", "energy_above_hull_meV_per_atom": 0, "magnetic_order": "none"}, "notes_on_the_results": {"notes": ["Aligned by the mean electrostatic potential, HSE06's valence-band top lies 0.89 eV below r²SCAN's, and its conduction-band bottom 0.34 eV above r²SCAN's, whose gap is 2.74 eV with the supercell's settings. These values leave out spin–orbit coupling, which hardly changes the ground state's gap. Unless it is said below, a deep level stays put while those edges move, so its depth changes by that edge's shift.", "The level (+2/0) takes more than one electron at once (negative U), and there the charge +1 lies 0.31 eV higher. The level (0/−2) takes more than one electron at once, but there the charge −1 lies 0.04 eV higher, so near that a negative U isn't shown.", "At a charge of −2, it has 1 As at 1.76 Å and 1 Sb at 2.02 Å, and one O atom has moved 1.0 Å away from it. At a charge of 0, it has 1 O at 1.45 Å and 1 As at 1.76 Å, and one O atom has moved 0.8 Å away from it. At a charge of +2, with two unpaired electrons and 95% of the atoms' spin on two O, it has 1 O at 1.23 Å, and one As atom has moved 1.2 Å away from it.", "From its element at 0 K, whatever else that would form, it costs 1.10 eV less.", "At a charge of +1 the defect can capture a hole from the valence-band top, which frees 2.19 eV. The atoms then move, by 3.7 amu^½ Å in mass-weighted distance, and give 1.36 eV to phonons, so the emission peaks at 0.83 eV. Of that relaxation, 0.40 eV is the correction for the cell's size, mostly for the ions' polarisation beyond it. The motion and its forces are only those within the cell. By the forces that set off that motion, the phonons' mean energy is 80 meV, and so the Huang–Rhys factor is 17. That makes the band 0.78 eV wide at half its height in the cold, and 0.81 eV at 300 K. The two states' parabolas cross 0.13 eV up, which is the classical barrier to capture without light. Any error in HSE06's gap passes into these energies. This capture is at the level (+2/+1), 2.19 eV above the valence-band top and 1.77 eV below the conduction-band bottom. That isn't among the levels above, since the state at a charge of +1 misses being stable by 0.31 eV where it comes nearest. In that state, with one unpaired electron and 96% of the atoms' spin on two O, it has 1 O at 1.34 Å, and one As atom has moved 1.1 Å away from it. Stiff modes rule the phonons' mean energy, so the Huang–Rhys factor is a lower bound. The hole is taken from its band's edge, though by this method it first traps itself in this crystal, by 0.86 eV, which would lower the zero-phonon line by as much. In our tests in GaN, this method's emission peaks were 0.15 to 0.9 eV too low.", "O₂ is taken as no richer than at 1000 K and 1 bar, and all else is at 0 K. With the Fermi level less than 0.20 eV above the valence-band top its energy is below zero, so it would form until it had pushed the Fermi level back.", "Each charge's spin was chosen at a k-point that splits degenerate levels, and in PBEsol unless another came close there, so a higher one may be the true one. Only its likeliest places were calculated, so a lower one may have been missed. Only the nearest neighbours are listed, so longer bonds may be left out. HSE06 often makes so wide a gap too narrow, by a few tenths of an eV or, in the widest, by over 2 eV, so levels may lie further from one edge or both than is given, and one just inside the true gap may be missed. The edges' error also passes into the formation energies of charged states, and of those with a shallow or localised carrier.", "The remaining notes are on the crystal's structure and ground state.", "Only estimates put some other structures of this formula higher, so one may still be lower. They rest partly on a stored DFT result in our DFT code's r²SCAN+rVV10, shifted by a fit to the scale of our DFT code's r²SCAN, and partly on a structure that a learned potential relaxed, and DFT didn't."]}, "run_times": {"this_property": ["Our DFT code, r²SCAN single point (28 atoms, 24 k-points): 16 s on 4 vCPUs (AMD EPYC).", "Our DFT code, HSE06 single point with band energies (28 atoms, 45 k-points, bands at 1 k-point): 3.5 min on 16 vCPUs (AMD EPYC).", "Our DFT code, r²SCAN single point with band energies (28 atoms, 54 k-points, bands at 4 k-points): 37 s on 4 vCPUs (AMD EPYC).", "Our DFT code, r²SCAN DFPT Γ-point phonons, permittivity and Born charges with their ground state (28 atoms, 54 k-points, further k-points of its own for the field's response): 2.5 min on 16 vCPUs (AMD EPYC).", "pydefect, finite-size charge corrections, 18 runs: 2 to 4 s each on 4 vCPUs (AMD EPYC), summing to 54 s.", "Its runs, timed or not, include those on the perfect crystal, and any on an element, but not those behind its hull of competing phases."]}}